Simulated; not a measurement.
{"formula": "WS2", "space_group": "P6_3/mmc", "property": "Seebeck coefficient against doping and temperature", "of": {"carriers": "holes"}, "method": {"name": "Boltzmann equation at a constant relaxation time, on r²SCAN's bands with spin–orbit coupling and without rVV10", "program": "The DFT code and BoltzTraP2 26.3.1", "known_error": "In our only tests with gaps over 1 eV in r²SCAN, on three oxides and TiCoSb, whose gaps reach 2.2 eV, it fell short of all 14 measured coefficients, typically by a third. Our checks add no k-points between the lines that a note describes, so a value can occasionally be off by several times what they show, above all where many bands cross near an edge, as in a supercell."}, "notes": ["Each mass is that of one parabolic band with as many holes and the same conductivity or Seebeck coefficient. Those are of the holes alone, and count the undoped crystal's own among them.", "The values without an axis are for grains of all orientations side by side.", "While one sign of carrier conducts, the coefficient depends on how the relaxation time changes with energy, and not on its length. The second set of values has scattering in proportion to the density of states, which in doped crystals missed measurements by more, nearly always falling short, and sometimes had the wrong sign.", "Doping only moves the Fermi level in the static crystal's bands, which is crude at 10²¹ per cm³. Phonon drag and polarons are left out, and whether the crystal can be so doped or so heated isn't calculated.", "The remaining notes are on the crystal's structure and ground state.", "A crystal with this formula and space group has been made, but this one began from another, predicted structure, and needn't have the same arrangement of atoms.", "The gap in r²SCAN+rVV10 is typically 20 to 30% too narrow, by our tests."], "caution": "Some of these results are doubtful; see the notes after them.", "structure": {"cell": {"a": 3.173, "c": 12.623}, "sites": [["W", "2b", 0, 0, 0.25], ["S", "4f", "1/3", "2/3", 0.1263]], "relaxed_in": "r²SCAN+rVV10", "starting_structure": "a calculated one from the Open Quantum Materials Database"}, "values": {"net_doping_per_cm3": [1e+18, 1e+19, 1e+20, 1e+21], "seebeck_coefficient_microvolt_per_K": {"300 K": [446, 252, 91, 34], "600 K": [537, 341, 159, 61], "900 K": [574, 397, 210, 86]}, "seebeck_coefficient_with_scattering_by_density_of_states_microvolt_per_K": {"300 K": [400, 210, 62, -7], "600 K": [489, 294, 118, 5], "900 K": [537, 343, 157, 19]}, "seebeck_coefficient_by_axis_microvolt_per_K": {"a": {"300 K": [446, 252, 92, 40], "600 K": [537, 341, 158, 69], "900 K": [572, 398, 211, 95]}, "c": {"300 K": [445, 252, 89, null], "600 K": [537, 341, 160, 42], "900 K": [577, 395, 206, 63]}}, "conductivity_over_relaxation_time_1e18_per_ohm_m_s": {"300 K": [0.04, 0.4, 3.9, 36], "600 K": [0.039, 0.39, 3.9, 36], "900 K": [0.04, 0.39, 3.8, 35]}, "conductivity_over_relaxation_time_by_axis_1e18_per_ohm_m_s": {"a": {"300 K": [0.04, 0.4, 3.9, 37], "600 K": [0.04, 0.39, 3.9, 37], "900 K": [0.04, 0.39, 3.8, 37]}, "c": {"300 K": [0.04, 0.4, 3.9, null], "600 K": [0.039, 0.39, 3.9, 32], "900 K": [0.039, 0.39, 3.8, 30]}}, "undoped_seebeck_coefficient_microvolt_per_K": {"600 K": -107, "900 K": -59}, "undoped_seebeck_coefficient_with_scattering_by_density_of_states_microvolt_per_K": {"600 K": 812, "900 K": 571}, "undoped_seebeck_coefficient_by_axis_microvolt_per_K": {"a": {"600 K": -168, "900 K": -116}, "c": {"600 K": null, "900 K": null}}, "undoped_conductivity_over_relaxation_time_1e18_per_ohm_m_s": {"600 K": 0.0001, "900 K": 0.0084}, "undoped_conductivity_over_relaxation_time_by_axis_1e18_per_ohm_m_s": {"a": {"600 K": 0.00011, "900 K": 0.009}, "c": {"600 K": 9.1e-05, "900 K": 0.0073}}, "undoped_carriers_of_each_sign_per_cm3": {"600 K": 1300000000000000.0, "900 K": 1.1e+17}, "fermi_level_below_the_valence_band_top_eV": {"300 K": [-0.07, 0.0, 0.11, 0.47], "600 K": [-0.19, -0.07, 0.09, 0.45], "900 K": [-0.34, -0.16, 0.05, 0.43]}, "conductivity_mass_in_electron_masses": {"300 K": [0.7, 0.7, 0.71, 0.78], "600 K": [0.71, 0.71, 0.72, 0.79], "900 K": [0.73, 0.73, 0.74, 0.81]}, "seebeck_mass_in_electron_masses": {"300 K": [0.69, 0.69, 0.69, 1.1], "600 K": [0.7, 0.7, 0.71, 1.0], "900 K": [0.73, 0.73, 0.75, 1.0]}, "highest_power_factor_over_relaxation_time_1e10_W_per_m_K2_s": {"300 K": 4.2, "600 K": 13, "900 K": 26}, "doping_at_that_power_factor_per_cm3": {"300 K": 1e+21, "600 K": 1e+21, "900 K": 1e+21}, "seebeck_coefficient_at_that_power_factor_microvolt_per_K": {"300 K": 34, "600 K": 61, "900 K": 86}, "with_a_coefficient_of_at_least_100_microvolt_per_K": {"highest_power_factor_over_relaxation_time_1e10_W_per_m_K2_s": {"300 K": 3.5, "600 K": 10, "900 K": 23}, "doping_at_that_power_factor_per_cm3": {"300 K": 5e+19, "600 K": 2e+20, "900 K": 6e+20}, "seebeck_coefficient_at_that_power_factor_microvolt_per_K": {"300 K": 130, "600 K": 113, "900 K": 101}}, "gap_of_these_bands_eV": 1.18}, "ground_state": {"method": "r²SCAN+rVV10", "program": "dft", "energy_above_hull_meV_per_atom": 6, "magnetic_order": "none"}, "notes_on_the_results": {"notes": ["The undoped crystal's own electrons and holes change the coefficient by 10 μV/K or more up to 10¹⁸ per cm³ at 900 K, and the second set's often at heavier doping and lower temperature too. Those values hang on the gap, and on giving electrons and holes the same relaxation time. r²SCAN usually makes a gap too narrow. HSE06 gives these bands a gap of 1.60 eV.", "The bands have a gap of 1.18 eV, against a gap of 1.24 eV without spin–orbit coupling.", "The sums count the calculated bands' states within 1.2 eV of the band edges, with BoltzTraP2's limit on the Fermi function's argument (fd._FD_XMAX) set to 60. For the second set, our script finds the mean squared velocity at each energy in bins of 0.005 meV, on up to eight randomly shifted k-meshes.", "BoltzTraP2 interpolated the bands from 314 k-points that symmetry leaves distinct, and misses further points near the edges by about 1 meV. The crystal's lattice planes lie up to 12.6 Å apart, so each k-point near a band edge was put on a line of 12 across the zone, at right angles to those planes. As a check, the sums were repeated with lines of half as many, and with a Fourier series that is smoother from one line to the next, each time with other random shifts. That changes the given tables of Seebeck coefficients and conductivities by 5% or less, with a coefficient's size taken as at least 86 μV/K and at most 500. Any that it changes by over 5%, or doesn't give, is null, as is an axis's coefficient wherever its conductivity is. So is any mass or power factor that rests on one, or itself changes by over 10%, or whose best doping isn't settled.", "The undoped values hang on the gap, and the coefficient above all on the assumption that electrons and holes have the same relaxation time. At 600 and 900 K the two sets disagree even in its sign, so the bands alone don't settle it. At 600 K they hold only for a perfect crystal, since a real one's defects can outnumber so few carriers. At 300 K so few carriers cross the gap that they aren't given.", "The highest power factor is sought among the dopings of 10¹⁷ to 10²¹ per cm³ that give the coefficient the carriers' own sign, and leave the Fermi level within 0.5 eV of the gap. At 300, 600 and 900 K it is still rising at one of those limits. At 300, 600 and 900 K its coefficient is under 100 μV/K in size, so the carriers' own conduction of heat would leave a poor thermoelectric.", "The remaining notes are on the crystal's structure and ground state.", "The crystal lies 6 meV per atom above another structure of this formula, a measured one (COD 9012191) in space group P6_3/mmc too but with its atoms arranged differently."]}, "run_times": {"this_property": ["r²SCAN single point, 2 runs (6 atoms): 3 s (98 k-points) and 4 s (432 k-points) on 4 vCPUs (AMD EPYC).", "r²SCAN single point with band energies, 3 runs (6 atoms, 98 k-points): from 3 s (bands at 14 k-points) to 6 s (bands at 79 k-points) on 4 vCPUs (AMD EPYC), summing to 13 s.", "r²SCAN+SOC single point with band energies, 3 runs (6 atoms, 98 k-points): from 17 s (bands at 20 k-points) to 72 s (bands at 195 k-points) on 4 vCPUs, summing to 1.8 min.", "r²SCAN+SOC single point with band energies (6 atoms, 98 k-points, bands at 103 k-points): 8 s on 16 vCPUs (AMD EPYC).", "BoltzTraP2, band interpolation and Boltzmann transport, 3 runs (6 atoms, 6 bands): from 11 s (206 irreducible k-points) to 14 s (314 irreducible k-points) on 4 vCPUs (AMD EPYC), summing to 37 s.", "Together these used 13 vCPU-minutes."]}}